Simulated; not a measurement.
{"formula": "CsNaSeO4", "space_group": "P6_3", "property": "orbital make-up of the electronic states", "method": {"name": "r²SCAN, with Löwdin's projections of the states", "program": "our DFT code", "known_error": "In our tests on 61 crystals, our DFT code and VASP agreed within 0.05 eV on a centre and 1 point on a share nine times in ten, but another choice of orbitals often changes a share by 10 to 60% of itself, and typically moves a centre by 0.1 eV, or by 0.3 for an early metal's d and 0.7 for a metal's p."}, "notes": ["Our DFT code projects the states on free atoms' orbitals, made orthogonal by Löwdin's method, and our own script averages over energy, so counts and shares are approximate.", "A shell's centre is the mean energy of the middle 80% of its filled states, over all its element's atoms, and its marks are the means around their 10% and 90% points. Its count includes its share of the bonds, so a formally empty shell has one too.", "What a shell has below the lowest energy that is counted, as in the 2s bands of N, O and F, is left out, so its count can be short.", "Energies are from the valence-band top, and states are counted down to −12 eV, or −17 for Cs 5p. A shell may have gaps between its marks, so its centre is a mean and needn't be a level. Weight in a distant band can pull a mark far out, and the centre too.", "The shares of the highest filled and the lowest empty state are means over any states that are degenerate with them. Those within 0.3 eV can differ, since a flatter band nearby can outweigh that state.", "The empty d shell of Cs isn't projected on, so the other atoms' shares take in part of that weight.", "These states are calculated without spin–orbit coupling, which would split Cs 5p and Se 4p.", "The remaining notes are on the crystal's structure and ground state.", "The gap in r²SCAN is typically 20 to 30% too narrow, by our tests."], "caution": "Some of these results are doubtful; see the notes after them.", "values": {"filled_shells": {"Cs 5p": {"electrons_per_atom": 6.0, "centre_eV": -5.7, "lower_mark_eV": -5.9, "upper_mark_eV": -4.9}, "Se 4p": {"electrons_per_atom": 1.4, "centre_eV": -4.67, "lower_mark_eV": -5.2, "upper_mark_eV": -3.7}, "O 2p": {"electrons_per_atom": 5.0, "centre_eV": -1.61, "lower_mark_eV": -5.1, "upper_mark_eV": -0.1}}, "shares_within_0.3_eV_of_the_valence_band_top_percent": {"O 2p": 98, "the rest": 2}, "shares_within_0.3_eV_of_the_conduction_band_bottom_percent": {"O 2p": 20, "the rest": 80}, "shares_of_the_highest_filled_state_percent": {"O 2p": 98, "the rest": 2}, "shares_of_the_lowest_empty_state_percent": {"O 2p": 17, "the rest": 83}}, "structure": {"cell": {"a": 5.803, "c": 9.806}, "sites": [["Cs", "2a", 0, 0, 0], ["Na", "2b", "1/3", "2/3", 0.1939], ["Se", "2b", "1/3", "2/3", 0.799], ["O", "2b", "1/3", "2/3", 0.9669], ["O", "6c", 0.0734, 0.3902, 0.7447]], "relaxed_in": "r²SCAN", "starting_structure": "a calculated one from the Open Quantum Materials Database"}, "ground_state": {"method": "r²SCAN", "program": "our DFT code", "energy_above_hull_meV_per_atom": 20, "magnetic_order": "none"}, "notes_on_the_results": {"notes": ["The highest energy at which Cs 5p holds most of the states is −5.54 eV, and the next band begins 0.70 eV above that.", "The rest of the states lies in shells that aren't named, such as most elements' outer s, or in no orbital, as between the atoms. At the conduction-band bottom it is so large that the named shells are a poor description. Most metals' empty p shells aren't projected on, so their neighbours' counts and shares take in part of that weight."]}, "run_times": {"this_property": ["Our DFT code, r²SCAN single point with density of states (14 atoms, 75 k-points, 726-point k-mesh for the density of states): 36 s on 16 vCPUs (Intel Xeon)."]}}